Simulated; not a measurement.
{"formula": "MnAu2Cl8", "space_group": "C2/c", "property": "magnetic ground state among collinear orders", "method": {"name": "r²SCAN+U+rVV10 (U = 1.7 eV on Mn)", "program": "dft", "known_error": "On oxides and halides with a U in our tests, it told rightly whether a magnet has a net moment or is an antiferromagnet in 158 of 184, missed measured ordered moments by 0.3 μB on average, and gave an order to 10 of 11 that really have none. Its competing phases and elements may have used any of our builds. Put on one zero, their energies agreed within 0.13 meV per atom in nine of ten, but about one magnetic run in fifty ended in another state."}, "notes": ["The moments are spins alone, and a site's is that within a sphere whose radius is about 0.4 of its atom's shortest bond.", "The values with spin–orbit coupling rest on a further run, with no atom moved and the spins started along c. All the others leave it out.", "In our tests on five chlorides and bromides, the gap in r²SCAN with a U was up to 1.5 eV too narrow."], "caution": "Some of these results are doubtful; see the notes after them.", "structure": {"cell": {"a": 16.718, "b": 7.289, "c": 12.668, "beta": 133.81}, "sites": [["Mn", "4e", 0, 0.0104, 0.25], ["Au", "8f", 0.1324, 0.1535, 0.1403], ["Cl", "8f", 0.0308, 0.2421, 0.4243], ["Cl", "8f", 0.0637, 0.2596, 0.9188], ["Cl", "8f", 0.1965, 0.0476, 0.359], ["Cl", "8f", 0.2101, 0.4438, 0.7977]], "relaxed_in": "r²SCAN+U+rVV10 (U = 1.7 eV on Mn)", "starting_structure": "a guess, made by putting other elements into another crystal's structure, and relaxing or resizing it with learned potentials"}, "values": {"magnetic_order": "antiferromagnetic", "kind_of_order_is_decided_in_this_method": false, "net_moment_μB_per_formula_unit": 0.0, "site_moments_μB": {"Mn": [4.49, -4.49]}, "with_spin_orbit": {"sizes_of_spin_moments_μB": {"Mn": 4.49}}, "without_it_on_the_same_k_points": {"sizes_of_spin_moments_μB": {"Mn": 4.49}}, "list_of_orders": [{"order": "the ground state's order (spins opposed in all of the Mn–Mn pairs at 6.34 Å and all at 6.99 Å)", "energy_meV_per_magnetic_atom": -0.4}, {"order": "spins opposed in half of the Mn–Mn pairs at 6.34 Å and none at 6.99 Å", "energy_meV_per_magnetic_atom": -0.4}, {"order": "spins opposed in all of the Mn–Mn pairs at 6.34 Å and half at 6.99 Å", "energy_meV_per_magnetic_atom": -0.4}, {"order": "spins opposed in none of the Mn–Mn pairs at 6.34 Å and all at 6.99 Å", "energy_meV_per_magnetic_atom": -0.3}, {"order": "parallel spins", "energy_meV_per_magnetic_atom": 0}]}, "ground_state": {"method": "r²SCAN+U+rVV10", "program": "dft", "energy_above_hull_meV_per_atom": 0}, "notes_on_the_results": {"notes": ["By their coarse meshes of k-points, the list's energies can be several meV off.", "The lowest orders that were compared lie within 1 meV per magnetic atom of each other, so in this method the crystal would order only below about 10 K, if at all, unless other pairs of spins couple more strongly.", "The magnetic order is undecided, since the lowest states are too close to rank with confidence. One of them has a net moment of 5.0 μB per formula unit, and the values are for another. Spins are opposed in all of the Mn–Mn pairs at 6.34 Å and in all at 6.99 Å. The spins form alternating (001) layers, 4.6 Å apart. With its spins parallel, the net moment is 5.00 μB per formula unit, which counts the spin outside the spheres too.", "This is the lowest state found from 14 collinear starts. The list's distances and energies, per Mn, are from rougher runs with fewer k-points, on the structure relaxed from parallel spins. With the full k-points, and relaxed only where that promised a gain, this state lies 0.4 meV per Mn below parallel spins. Relaxing this order promised next to no gain, so its structure is the one to which the parallel start relaxed. In the rougher runs, an opposed order at −0.4 meV per Mn has a gap in r²SCAN+U+rVV10 that is 0.09 eV wider than parallel spins'. The list leaves out further states, from −0.2 up."]}}